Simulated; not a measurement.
{"material": "amorphous In₇₅Sn₂₅ oxide", "family": "amorphous oxide semiconductors", "design": {"base": "In", "second": "Sn", "second_percent": 25, "third": null, "third_percent": 0, "fourth": null, "fourth_percent": 0}, "nominal_atomic_percent": {"In": 28.57, "O": 61.9, "Sn": 9.52}, "method": "The learned potential PET-MAD-S 1.6 cooled 6 melts of about 98 atoms (starting temperature 3400 to 4000 K) at 75 to 260 K/ps, with its pressure corrected to DFT's, to 45% of their starting temperature, and then to 300 K in a few ps. r²SCAN+rVV10 then relaxed each glass's atoms and volume at 0 K. Springs kept the hot anions from pairing. So fast a quench leaves more disorder than a real glass has, and the composition may really crystallise or unmix. VASP then calculated the cells in r²SCAN+rVV10 at one k-point, without spin. A cell counts as relaxed if no force is over 0.15 eV/Å. A learned potential proposes how the ions follow a strain or a field, and directions in which it slides are pinned. That can leave one cell's modulus a fifth too high. The moduli are Voigt's averages, an upper bound. Neighbours are counted within 1.32 times the cation's usual distance to its three nearest anions, and their means are over the cations. The mean bond length averages each kind of bond's median. The formation energy is from the elements' crystals and molecules, whose runs had their own cutoff and k-meshes, with no correction. The electrons' responses are plain r²SCAN's. ε∞ is from our DFT code, by perturbation theory on a 3×3×3 mesh, with the cells as VASP had relaxed them. The ions' part of κ is VASP's, with Born charges from a finite field at one k-point. The spectrum is VASP's, of independent electrons on a 3×3×3 mesh, with the empty bands raised by HSE06's shift. Tauc's line is fitted where α is 30,000 to 200,000 per cm, and no gap is given where it ends well below the cells' lowest transitions. The index is at 633 nm, from our DFT code's ε∞, with that spectrum's dispersion.", "check_against_measurements": {"summary": "Against measurements on dense films and bulk glasses of oxides and oxynitrides, this method's mean error, and its root-mean-square error in a change, were: density 1% low and 5% (45 cases); Young's modulus 18% low and 21% (29 cases); index 1% high and 3% (34 cases); dielectric constant κ 3% low and 37% (76 cases); Tauc gap 13% low and 23% (31 cases, and 1 with no value). Over amorphous materials of all sorts, they were 1% high and 2% for 50 bond lengths, and 1% high and 13% for 53 coordination numbers. No formation energy or thermal conductivity was compared. Those cases had ε∞ from VASP's finite field at one k-point, so the index and κ with our DFT code's ε∞ haven't been compared with measurements.", "properties": {"density": {"bar": "met", "least_change_taken_as_resolved": "12%"}, "Young's modulus": {"bar": "missed, with an error in a change of 21% (23% among films), against a bar of 11% and 64% for predicting no change", "least_change_taken_as_resolved": "26%"}, "refractive index": {"bar": "missed, with an error in a change of 4.1% among films, against a bar of 3.5% and 19% for predicting no change", "least_change_taken_as_resolved": "7%"}, "dielectric constant κ": {"bar": "missed, with an error in a change of 37% (45% among films), against a bar of 15% and 90% for predicting no change", "least_change_taken_as_resolved": "57%"}, "mean bond length": {"bar": "missed, with an error in a change of 2.7% among films, against a bar of 2% and 22% for predicting no change", "least_change_taken_as_resolved": "4%"}, "mean coordination number": {"bar": "missed, with an error in a change of 13% (15% among films), against a bar of 10% and 69% for predicting no change", "least_change_taken_as_resolved": "17%"}}}, "density_g_per_cm3": {"mean": 6.809, "standard_error": 0.053, "cells": 6}, "youngs_modulus_gpa": {"mean": 108.158, "standard_error": 4.074, "cells": 6}, "refractive_index": {"mean": 2.201, "standard_error": 0.003, "cells": 4}, "static_dielectric_constant": {"mean": 16.524, "standard_error": 0.258, "cells": 4}, "mean_coordination": {"mean": 5.692, "standard_error": 0.038, "cells": 6}, "mean_bond_length_angstrom": {"mean": 2.134, "standard_error": 0.003, "cells": 6}, "formation_energy_ev_per_atom": {"mean": -1.767, "standard_error": 0.007, "cells": 6}, "reuss_lower_bound_on_youngs_modulus_gpa": 100.085, "neighbours": {"In": {"O": {"number": 5.69, "median_distance_angstrom": 2.16}}, "O": {"In": {"number": 2.626, "median_distance_angstrom": 2.16}, "Sn": {"number": 0.876, "median_distance_angstrom": 2.058}}, "Sn": {"O": {"number": 5.696, "median_distance_angstrom": 2.058}}}, "notes_on_the_results": {"remarks": ["1 of the 6 melts showed Bragg peaks at first, and ended amorphous only when cooled again, faster.", "HSE06's highest filled and lowest empty levels at Γ, which may be a defect's, lie 2.04, 1.84, 2.06, 2.12 eV apart in the cells. It puts the six levels on each side of the gap 1.07 eV further apart, on average, than r²SCAN does.", "No Tauc gap is given, since the fitted line ends below the cells' lowest transitions.", "The cells' own indices are 2.195, 2.209, 2.205, 2.196, and those cells' mean density is 6.824 g/cm³.", "These cells' mean spectrum absorbs at the index's wavelength (α is about 1,000 cm⁻¹), so that figure is the real part."]}, "run_times": ["r²SCAN response to a field in our DFT code, 4 runs (97 to 100 atoms): 30 to 36 s each on one H100."]}